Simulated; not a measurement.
{"formula": "Fe4(C2O4)(PO4)2·2H2O", "space_group": "P2_1/c", "property": "electric field gradients and quadrupole couplings", "method": {"name": "r²SCAN+U+rVV10 (U = 2.5 eV on Fe)", "program": "dft", "known_error": "In our tests on 74 crystals, none a known magnet or with a U, 83 quadrupole couplings lay typically 10% from the measured ones, but small ones can be far off, and in four salts with nearly degenerate d orbitals Fe's Mössbauer splittings were mostly 1.6 to 3 times too large."}, "notes": ["The gradients are for atoms at rest. Vzz is the tensor's principal value of largest size. A coupling is the size of eQVzz/h, for the isotope's tabulated quadrupole moment Q (Stone, IAEA, INDC(NDS)-0833, 2021). A site's number counts its element's sites in the structure's order.", "The gradients are those of the magnetic state, whose order, uneven filling of the orbitals or slight distortion can give a site a gradient or an asymmetry that the structure's symmetry forbids. Where it makes a site's atoms differ, the largest is given. An NQR line leaves out the hyperfine field of that order, which would split it.", "Our tests had no ²H. Where water or a CH₃, NH₃ or NH₄ group turns, a measured coupling is an average, and can be far smaller.", "The remaining notes are on the crystal's structure and ground state.", "In our tests on oxides, the gap in r²SCAN with a U missed measured ones by 0.5 eV on average, and was about as often too wide as too narrow.", "r²SCAN+U+rVV10 can choose the wrong magnetic order, or give one to a crystal that really has none."], "caution": "Some of these results are doubtful; see the notes after them.", "values": {"sites": {"Fe1": {"Vzz_1e21_V_per_m2": 14.9, "asymmetry": 0.21}, "Fe2": {"Vzz_1e21_V_per_m2": 18.9, "asymmetry": 0.18}, "H1": {"Vzz_1e21_V_per_m2": 3.11, "asymmetry": 0.1, "isotope": "2H", "quadrupole_coupling_size_MHz": 0.215, "highest_NQR_line_MHz": 0.166}, "H2": {"Vzz_1e21_V_per_m2": 3.41, "asymmetry": 0.11, "isotope": "2H", "quadrupole_coupling_size_MHz": 0.236, "highest_NQR_line_MHz": 0.183}, "C": {"Vzz_1e21_V_per_m2": 3.76, "asymmetry": 0.38}, "P": {"Vzz_1e21_V_per_m2": 1.98, "asymmetry": 0.85}, "O1": {"Vzz_1e21_V_per_m2": 7.85, "asymmetry": 0.48, "Vzz_axis": "towards a neighbouring P", "isotope": "17O", "quadrupole_coupling_size_MHz": 4.86, "highest_NQR_line_MHz": 1.4}, "O2": {"Vzz_1e21_V_per_m2": 7.78, "asymmetry": 0.47, "Vzz_axis": "towards a neighbouring P", "isotope": "17O", "quadrupole_coupling_size_MHz": 4.81, "highest_NQR_line_MHz": 1.39}, "O3": {"Vzz_1e21_V_per_m2": 8.33, "asymmetry": 0.42, "Vzz_axis": "towards a neighbouring P", "isotope": "17O", "quadrupole_coupling_size_MHz": 5.16, "highest_NQR_line_MHz": 1.5}, "O4": {"Vzz_1e21_V_per_m2": -11.7, "asymmetry": 0.78, "Vzz_axis": "at 84° to the line to its nearest atom, an H", "isotope": "17O", "quadrupole_coupling_size_MHz": 7.25, "highest_NQR_line_MHz": 1.99}, "O5": {"Vzz_1e21_V_per_m2": 9.96, "asymmetry": 0.94, "Vzz_axis": "towards a neighbouring C", "isotope": "17O", "quadrupole_coupling_size_MHz": 6.17, "highest_NQR_line_MHz": 1.65}, "O6": {"Vzz_1e21_V_per_m2": 8.45, "asymmetry": 0.64, "Vzz_axis": "towards a neighbouring P", "isotope": "17O", "quadrupole_coupling_size_MHz": 5.23, "highest_NQR_line_MHz": 1.47}, "O7": {"Vzz_1e21_V_per_m2": -11.0, "asymmetry": 0.65, "Vzz_axis": "at 86° to its shortest bond (to C)", "isotope": "17O", "quadrupole_coupling_size_MHz": 6.81, "highest_NQR_line_MHz": 1.91}}}, "structure": {"cell": {"a": 7.928, "b": 4.797, "c": 15.601, "beta": 116.02}, "sites": [["Fe", "4e", 0.0762, 0.0298, 0.3624], ["Fe", "4e", 0.3931, 0.5231, 0.3047], ["H", "4e", 0.1362, 0.7593, 0.0215], ["H", "4e", 0.2932, 0.5317, 0.0379], ["C", "4e", 0.4341, 0.1246, 0.9924], ["P", "4e", 0.1886, 0.528, 0.6897], ["O", "4e", 0.0398, 0.6463, 0.5959], ["O", "4e", 0.1508, 0.6674, 0.7706], ["O", "4e", 0.1823, 0.2092, 0.693], ["O", "4e", 0.2105, 0.6691, 0.9923], ["O", "4e", 0.3342, 0.1977, 0.9069], ["O", "4e", 0.3864, 0.6351, 0.7101], ["O", "4e", 0.4373, 0.2374, 0.0652]], "relaxed_in": "r²SCAN+U+rVV10 (U = 2.5 eV on Fe)", "starting_structure": "a calculated one from the Materials Project"}, "ground_state": {"method": "r²SCAN+U+rVV10", "program": "dft", "energy_above_hull_meV_per_atom": 30, "magnetic_order": "antiferromagnetic"}, "notes_on_the_results": {"notes": ["By Löwdin's projections, O4's p orbital along the axis of Vzz holds 1.92 electrons, and the two across it 1.59 each on average; O5's p orbital along the axis of Vzz holds 1.47 electrons, and the two across it 1.71 each on average; O7's p orbital along the axis of Vzz holds 1.79 electrons, and the two across it 1.52 each on average. These counts move charge from anions to cations, so they compare only between sites with like neighbours, and to about 0.03 electron. In our tests such counts followed large changes of a gradient, but not always those of about 10%.", "Where the asymmetry is near 1, Vzz's sign and axis say little.", "The remaining notes are on the crystal's structure and ground state.", "Learned potentials relaxed some other structures of this formula and put them higher, and DFT didn't calculate them, so one may still be lower.", "The electrons with a U may settle in several states, and this is the lowest that a search found in this cell."]}, "run_times": {"this_property": ["r²SCAN+U+rVV10 single point with electric field gradients (52 atoms, 80 k-points, spin-polarised): 3.5 min on 16 vCPUs (AMD EPYC).", "r²SCAN+U+rVV10 single point (52 atoms, 80 k-points, spin-polarised): 3.4 min on 16 vCPUs (AMD EPYC).", "Together these used 1.9 vCPU-hours."]}}